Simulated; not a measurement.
{"step": "Ir(acac)3* → Ir(acac)2* + acac*", "covered_by": "CO*, 6 in the cell, or 3.7 a nm²", "abbreviations": {"acac": "acetylacetonate, C5H7O2"}, "face": "Ir(111)", "about": "Part of a network of reactions for the thermal atomic layer deposition of Ir on itself. The slab was cut from the crystal at rev-vdW-DF2's lattice (a = 3.859 Å), and is 11.1 Å thick, with its lowest 67% of atoms held. In rev-vdW-DF2's tests of this slab with Cl, CO and an adatom, a finer k-mesh than the energies' moved an energy of adsorption by up to 0.02 eV (1.0%), a wider cell (where the site was the same) by 0.05 eV (2.3%), and more held layers by 0.06 eV (2.9%), where the percentages are of those energies' mean size.", "method": "Plane-wave PAW DFT in our DFT code. rev-vdW-DF2 made the structures and vibrations, from starts that learned potentials proposed, and r²SCAN+rVV10, optB88-vdW and RPBE are single points on those structures. optB88-vdW is close kin to rev-vdW-DF2, so their agreement shows little. RPBE has no dispersion, so it binds large fragments too weakly, to the slab and to each other. A star marks what is adsorbed. Energies are electronic, with no zero-point energy unless they say so. PET-MAD ran with D3 dispersion. The slab is Ir150, with its lowest 100 atoms held, in a cell of 1.61 nm² by 32.5 Å, with a dipole correction. Its k-mesh is 2×2 shifted for structures and 3×3 shifted for energies, which are extrapolated from a Gaussian smearing of 0.2 eV. Each energy had a search for lower electronic states. rev-vdW-DF2's also tested for a magnet, and the other methods have spin only where it found one. In a bond or a structure the slab's atoms are marked (s) and the layer's (l), and z is from the slab's highest atom under the layer alone. Atoms count as bonded within 1.22 times the sum of their covalent radii plus 0.1 Å, and hollows of different stacking aren't told apart. Wavenumbers are with the slab held still, so by the reduced mass the stretch of a bond to one of its atoms is too low, by up to about half where that atom is much the lighter. The layer is held still too, so the stretch of a heavy atom's bond to one of its light atoms can be several times too low. The layer's copies are spectators, and whatever the equation names is added to them. Every structure has that same count, which stay whole on the slab but are arranged anew, and its energy is taken against the layer alone, as its own search arranged it, which needn't be the lowest way. What is added can squeeze the spectators into the rest of a small cell, which can cost more than on a wide face at this coverage. Only a metal atom that is added, bare or in a complex, may bond to spectators, and not if one of its ligands is their like. Any other bond to one counts as another species, and so as another step. Whether such a layer would form, or last at a process's temperature, isn't tested here. Each reactant and product is at its lowest found, in a cell of its own with the whole layer. But Ir(acac)3* was sought by landing the free molecule, so a lower form may lie behind a barrier. A path may pass through such a form, and the values still count from the given one.", "the_layer_alone_in_rev-vdW-DF2": {"copies_by_their_bonds": {"C to 1 Ir": 6}}, "search": "The learned potential PET-MAD began 64 scans, tried tops in 144 further arrangements of the spectators, and refined the lowest. A further search put DFT's top on the clean face among the spectators. DFT tried only the lowest few paths, and a lower one may exist. Moves between sites, of the spectators too, are taken to be faster than the step.", "known_errors": ["Against 15 barriers of small molecules on Ru, Rh, Ir and NiAl, derived from measurements (three are those of functionals that match molecular beams, one of them RPBE), the mean absolute error was 0.41 eV (46% of the mean size) in rev-vdW-DF2, 0.50 (55%) in r²SCAN+rVV10, 0.35 (39%) in optB88-vdW and 0.16 (18%) in RPBE. On average rev-vdW-DF2 put the 7 from the gas 0.56 eV (77%) too low, the 5 splittings on the surface 0.29 eV (31%) too low and the 3 recombinations 0.28 eV (22%) too high. In rev-vdW-DF2, 29 differences between them of over 0.2 eV (0.87 on average) were 58% off, and 86% had the right sign. So rev-vdW-DF2 missed our pass mark (0.2 eV and 25%, with differences under 50% off and 85% right in sign). RPBE met it. Trends between faces are barely tested. No measured case had a halogen, a precursor or a large ligand, or was on Mo or a silicide.", "In all 26 whole reactions that were checked against tabulated enthalpies (of metal halides, carbonyls and RuO₄), all four methods put the way from the gaseous precursor to the film too far uphill, by a mean 1.6 to 1.9 eV a molecule (47% to 57% of the mean size). Their spread doesn't show this error, and how it's shared among the steps is unknown.", "That check is of clean faces. Among spectators only two values were checked, water's binding among O on Ru and CO's barrier to burning among O on Rh (with 0.44 of a layer, against the measured 0.5), and the mean absolute error was 0.18 eV (20% of the mean size) in rev-vdW-DF2, 0.33 (37%) in r²SCAN+rVV10, 0.18 (21%) in optB88-vdW and 0.27 (30%) in RPBE. These are too few for a pass.", "A lower arrangement may exist. A fragment that is no step's reactant has seldom had such a start.", "Of 161 random states and tops on covered faces, a search twice as long from another seed found one lower by over 0.1 eV for 29 (18%), by 1.12 eV at most, and only a higher one for 25. It found one for 1 of the 2 that had none.", "In 14 random cases with no spin in the narrower cells, VASP's r²SCAN+rVV10 gave the saddles' heights over their two ends within 0.008 eV of this program's on average (1.0% of their mean size), and 0.04 eV at worst."], "outcome": "The top is a saddle that was converged on DFT's forces, with a negative curvature along its mode. DFT relaxations from its two sides gave the structures before and after it. Those could stop at 0.05 eV/Å, so either may be a shelf and no true minimum. It's the highest point of a path of several stages, not all of which DFT followed. The reactants are still whole on both sides of this saddle, so it only changes how they're bound. A further search went on from there towards the products, and its top lies 1.22 eV lower in rev-vdW-DF2.", "top_above_the_reactants_eV": {"covered": {"rev-vdW-DF2": 1.27, "r²SCAN+rVV10": 1.42, "optB88-vdW": 1.26, "RPBE": 1.44, "range": "0.18 eV, 13% of their mean size (0.16 eV without RPBE)"}, "clean": {"rev-vdW-DF2": 1.4, "r²SCAN+rVV10": 1.53, "optB88-vdW": 1.24, "RPBE": 1.28}}, "top_above_the_free_molecule_eV": {"covered": {"rev-vdW-DF2": -0.34, "r²SCAN+rVV10": -1.05, "optB88-vdW": -0.41, "RPBE": 4.3, "range": "5.35 eV, 351% of their mean size (0.71 eV without RPBE)", "signs": "differ, but only by RPBE's"}, "clean": {"rev-vdW-DF2": -0.82, "r²SCAN+rVV10": -1.52, "optB88-vdW": -0.98, "RPBE": 2.8}}, "rise_of_the_top_from_the_clean_face_eV": {"rev-vdW-DF2": 0.49, "r²SCAN+rVV10": 0.48, "optB88-vdW": 0.56, "RPBE": 1.5, "range": "1.02 eV, 135% of their mean size (0.08 eV without RPBE)", "signs": "agree"}, "rates": {"about": "By transition-state theory, at kT/h over the highest in free energy of the top and the two sides, with no tunnelling, diffusion or count of equivalent paths. Where two fragments meet, a constant is per site, and is to be multiplied by both coverages. The adsorbate's atoms vibrate harmonically on a rigid slab, with imaginary modes and those under 50 cm⁻¹ raised to that, which understates the entropy of what is loosely bound. They leave out the layer's own vibrations and the entropy of its arrangements. The products apart have no energy here, so no rise to them is counted.", "°C": [200, 300, 400], "forward": {"rev-vdW-DF2_zero_point_change_to_the_top_eV": 0.02, "rev-vdW-DF2_prefactor_over_the_top_at_300_°C_per_s": "1.4e+13", "log10_rate_constant_per_s": {"rev-vdW-DF2": [-0.7, 1.8, 3.5], "r²SCAN+rVV10": [-2.3, 0.5, 2.4], "optB88-vdW": [-0.6, 1.8, 3.6], "RPBE": [-2.4, 0.3, 2.3], "range": [1.8, 1.5, 1.3], "range_without_RPBE": [1.7, 1.3, 1.2]}}, "from_the_gas": {"about": "Of an ideal gas that is trapped at every collision, and then either leaves or takes this step, on 15 sites a nm². It assumes a free way to where the path begins, which may be a ready hole in the layer, so the real chance may be orders of magnitude lower.", "collisions_per_site_and_s_at_10_Pa": [3600.0, 3300.0, 3100.0], "log10_chance_per_collision_if_the_way_in_is_free": {"rev-vdW-DF2": [-6.2, -6.8, -7.2], "r²SCAN+rVV10": [0.0, -0.6, -1.9], "optB88-vdW": [-5.4, -6.1, -6.6], "RPBE": [-55.6, -47.6, -41.9], "range": [55.6, 47.0, 40.0], "range_without_RPBE": [6.2, 6.2, 5.3]}}}, "in_rev-vdW-DF2": {"apart": {"Ir(acac)3*": "C to 1 Ir (×4); O to 1 Ir (×2)"}, "along_the_path": {"before": {"eV_against_the_top_on_the_structures_mesh": -0.55, "parting_Ir1–O35_Å": 2.02, "bonded": "C to 1 Ir (×3); O to 1 Ir (×2)"}, "top": {"eV_against_the_top_on_the_structures_mesh": 0.0, "parting_Ir1–O35_Å": 2.06, "bonded": "C to 1 Ir (×3); O to 1 Ir (×2)"}, "after": {"eV_against_the_top_on_the_structures_mesh": -1.33, "parting_Ir1–O35_Å": 2.05, "bonded": "Ir to 3 Ir; C to 1 Ir (×3); O to 1 Ir (×2)"}}, "at_the_top": {"bonds_to_the_slab_Å": {"C8–Ir(s)": [2.23], "C10–Ir(s)": [2.16], "O15–Ir(s)": [2.06], "C36–Ir(s)": [2.22], "O43–Ir(s)": [2.13]}, "own_bonds_Å": {"C2–C6": 1.5, "Ir1–O7": 2.0, "C6–O7": 1.28, "C6–C8": 1.45, "C8–C10": 1.5, "C10–C11": 1.52, "Ir1–O15": 2.03, "C10–O15": 1.44, "C16–C20": 1.5, "Ir1–O21": 1.99, "C20–O21": 1.3, "C20–C22": 1.39, "C22–C24": 1.41, "C24–C25": 1.5, "Ir1–O29": 2.03, "C24–O29": 1.28, "C30–C34": 1.5, "Ir1–O35": 2.06, "C34–O35": 1.27, "C34–C36": 1.48, "C36–C38": 1.46, "C38–C39": 1.49, "C38–O43": 1.28}, "bader_charge_e": -0.01, "bader_charges_e": {"Ir1": 1.43, "C2": 0.02, "C6": 0.73, "O7": -1.05, "C8": -0.1, "C10": 0.35, "C11": 0.03, "O15": -0.93, "C16": 0.03, "C20": 0.67, "O21": -1.0, "C22": -0.04, "C24": 0.75, "C25": 0.02, "O29": -1.05, "C30": 0.01, "C34": 0.8, "O35": -1.08, "C36": -0.11, "C38": 0.74, "C39": 0.02, "O43": -1.06}, "work_function_eV": {"the_layer_alone": 5.98, "with_it": 4.16}, "wavenumbers_cm-1": "68i 33 47 53 66 70 77 88 99 102 113 118 127 138 144 170 179 185 190 202 211 213 228 237 242 253 260 268 271 281 293 294 307 316 347 392 410 419 430 442 462 477 496 535 553 555 573 601 630 642 645 651 691 708 775 778 817 844 886 916 930 941 943 946 958 972 977 1000 1002 1003 1004 1011 1014 1016 1020 1049 1142 1144 1181 1189 1201 1261 1314 1332 1337 1343 1345 1350 1352 1365 1379 1389 1390 1391 1407 1410 1412 1417 1419 1421 1425 1426 1433 1446 1447 1485 1506 1536 2908 2914 2921 2955 2959 2962 2963 2973 2991 3005 3011 3016 3020 3042 3047 3051 3056 3058 3068 3117 3126", "to_the_nearest_spectators_Å": ["H14–C(l) 2.38", "H37–C(l) 2.43", "H26–O(l) 2.57"], "structure_Å": "Ir1 0.00 0.00 2.88; C2 1.84 -3.80 3.13; H3 1.76 -4.74 2.56; H4 1.58 -4.01 4.18; H5 2.87 -3.44 3.10; C6 0.89 -2.75 2.63; O7 1.24 -1.56 2.94; C8 -0.33 -3.17 1.97; H9 -0.53 -4.23 2.18; C10 -1.61 -2.40 1.85; C11 -2.69 -2.61 2.90; H12 -2.29 -2.38 3.90; H13 -3.53 -1.94 2.70; H14 -3.06 -3.63 2.90; O15 -1.38 -0.98 1.75; C16 -1.09 -1.59 6.67; H17 -0.63 -1.54 7.66; H18 -2.11 -1.18 6.72; H19 -1.17 -2.64 6.36; C20 -0.28 -0.82 5.66; O21 -0.84 -0.80 4.49; C22 0.93 -0.24 6.01; H23 1.28 -0.39 7.03; C24 1.74 0.56 5.18; C25 3.03 1.13 5.69; H26 3.87 0.67 5.14; H27 3.08 2.21 5.50; H28 3.16 0.95 6.77; O29 1.47 0.88 3.97; C30 -3.00 3.21 3.04; H31 -3.75 2.41 3.07; H32 -2.89 3.64 4.05; H33 -3.33 4.02 2.37; C34 -1.66 2.67 2.63; O35 -1.43 1.48 3.00; C36 -0.68 3.63 2.07; H37 -0.88 4.61 2.51; C38 0.71 3.21 2.28; C39 1.55 3.91 3.30; H40 1.19 3.60 4.29; H41 2.61 3.63 3.20; H42 1.43 5.00 3.23; O43 1.12 2.10 1.81; Ir(s) 0.53 -3.07 -0.09; Ir(s) -2.20 -2.98 -0.14; Ir(s) -0.85 -0.64 -0.22; Ir(s) -0.84 4.00 -0.11; Ir(s) 0.55 1.68 -0.20; C(l) -3.22 -5.71 1.76; C(l) -2.13 6.58 1.82; O(l) 4.46 -0.63 3.01"}}, "notes": ["On the clean face, the reactants are still whole on both sides of the saddle, so it only changes how they're bound.", "In RPBE the reactant lies above the free molecule at this structure, so barriers and rates from that state mean little there."], "doubts": ["The barrier to getting through the layer from the gas has no estimate here, and may be what limits this step."], "run_times": ["a search for a fragment's layers with the learned potential PET-MAD (212 atoms): 5,103 s on 16 vCPUs (AMD EPYC).", "anneals by molecular dynamics, and relaxations with a learned potential, and not DFT (162 atoms): 127 s on one shared H100.", "relaxations with a learned potential, and not DFT (162 atoms): 2 s on one shared H100.", "rev-vdW-DF2 relaxation of a slab in our DFT code, 4 runs (162 atoms): 165 to 531 s each on 16 vCPUs (AMD EPYC).", "a run of our DFT code that needed more memory, 11 runs (162 to 205 atoms): 282 to 8,717 s each on 16 vCPUs (AMD EPYC, Intel Xeon).", "rev-vdW-DF2 single point on a slab in our DFT code, with a search for lower electronic states, 2 runs (162 atoms): 805 to 1,127 s each on 32 vCPUs (AMD EPYC).", "a search for a fragment's poses with the learned potential PET-MAD (193 atoms): 1,381 s on 16 vCPUs (AMD EPYC).", "a search for a step's saddles with the learned potential PET-MAD, 4 runs (193 to 205 atoms): 1,633 to 13,777 s each on 16 vCPUs (AMD EPYC, Intel Xeon).", "a search for a fragment's poses among spectators with the learned potential PET-MAD (205 atoms): 1,094 s on 16 vCPUs (AMD EPYC).", "rev-vdW-DF2 search for a saddle and its ends in our DFT code, with the learned potential PET-MAD choosing the steps (205 atoms): 9,572 s on 32 vCPUs (AMD EPYC).", "r²SCAN+rVV10 single point on a slab in our DFT code, with a search for lower electronic states (162 atoms): 1,695 s on 16 vCPUs (Intel Xeon).", "optB88-vdW single point on a slab in our DFT code, with a search for lower electronic states (162 atoms): 290 s on 16 vCPUs (AMD EPYC).", "RPBE single point on a slab in our DFT code, with a search for lower electronic states (162 atoms): 220 s on 16 vCPUs (AMD EPYC).", "rev-vdW-DF2 single point on a slab in our DFT code, with a search for lower electronic states (162 atoms): 399 s on 16 vCPUs (Intel Xeon).", "rev-vdW-DF2 search for a saddle and its ends in our DFT code, with the learned potential PET-MAD choosing the steps (205 atoms): 6,345 s on 16 vCPUs (Intel Xeon).", "a run of our DFT code that needed more memory (205 atoms): 798 s on 32 vCPUs (AMD EPYC).", "rev-vdW-DF2 single point on a slab in our DFT code, with a search for lower electronic states (205 atoms): 593 s on 60 vCPUs (AMD EPYC).", "r²SCAN+rVV10 single point on a slab in our DFT code, with a search for lower electronic states (205 atoms): 1,066 s on 32 vCPUs (Intel Xeon).", "optB88-vdW single point on a slab in our DFT code, with a search for lower electronic states (205 atoms): 196 s on 32 vCPUs (AMD EPYC).", "RPBE single point on a slab in our DFT code, with a search for lower electronic states (205 atoms): 277 s on 32 vCPUs (Intel Xeon).", "rev-vdW-DF2 force constants of an adsorbate by finite differences in our DFT code, 8 runs (205 atoms): 1,740 to 2,621 s each on 32 vCPUs (AMD EPYC, Intel Xeon)."]}